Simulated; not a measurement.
{"formula": "Na2InVCl6", "space_group": "P1", "property": "Bader charges", "method": {"name": "r²SCAN+U+rVV10 (U = 1 eV on V), with Bader's analysis of the density", "program": "our DFT code", "known_error": "In our tests on over 100 crystals, our DFT code's and VASP's mean charges of an element differed by 0.01 e in the median, and by about 0.3 e at most, in perchlorates, where our DFT code's match a calculation with all the electrons."}, "notes": ["A Bader charge is not an oxidation state: in a salt it's usually smaller, and in an alloy it also counts how the atoms share the space.", "Our own script averages the atoms' charges, and gives any maximum of the density on a bond between two like atoms of a non-metal or metalloid to those atoms.", "The remaining notes are on the crystal's structure and ground state.", "In our tests on five chlorides and bromides, the gap in r²SCAN with a U was up to 1.5 eV too narrow.", "r²SCAN+U+rVV10 can choose the wrong magnetic order, or give one to a crystal that really has none.", "With a U, an order of the d orbitals can distort a crystal far more than it really does."], "caution": "The crystal's structure or ground state is in some doubt; see the notes after the results.", "values": {"mean_charges_e": {"Na": 0.88, "In": 0.83, "V": 1.78, "Cl": -0.73}, "mean_basin_volumes_Å3": {"Na": 9.2, "In": 29.9, "V": 9.5, "Cl": 32.1}}, "structure": {"cell": {"a": 6.804, "b": 6.822, "c": 7.373, "alpha": 62.68, "beta": 62.89, "gamma": 60.28}, "sites": [["Na", "1a", 0, 0, 0], ["Na", "1a", 0.4745, 0.4753, 0.5735], ["In", "1a", 0.1908, 0.1896, 0.4242], ["V", "1a", 0.6678, 0.6675, 0.9964], ["Cl", "1a", 0.0361, 0.7297, 0.7864], ["Cl", "1a", 0.2907, 0.6264, 0.2323], ["Cl", "1a", 0.4513, 0.0307, 0.7826], ["Cl", "1a", 0.6291, 0.8465, 0.2321], ["Cl", "1a", 0.7392, 0.4486, 0.7798], ["Cl", "1a", 0.8431, 0.2904, 0.2337]], "relaxed_in": "r²SCAN+U+rVV10 (U = 1 eV on V)", "starting_structure": "a calculated one from the Alexandria database"}, "ground_state": {"method": "r²SCAN+U+rVV10", "program": "our DFT code", "energy_above_hull_meV_per_atom": 110, "magnetic_order": "ferromagnetic", "kind_of_order_is_decided_in_this_method": false}, "notes_on_the_results": {"notes": ["The remaining notes are on the crystal's structure and ground state.", "The crystal's structure is within 0.1 Å of space group R3.", "The crystal's relaxation began in space group R3 with 10 atoms in the primitive cell, and didn't keep that symmetry.", "The magnetic order is undecided, since the lowest states are too close to rank with confidence.", "The gap depends on the order: in r²SCAN+U+rVV10 and on the same k-points, another state, with opposed spins and no net moment, has a gap that is 0.09 eV wider."]}, "run_times": {"this_property": ["Our DFT code, r²SCAN+U+rVV10 single point with Bader charges (10 atoms, 180 k-points, spin-polarised): 98 s on 16 vCPUs (Intel Xeon)."]}}